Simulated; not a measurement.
{"formula": "Cs3LaI6", "space_group": "P4_2/m", "property": "electronic permittivity and Born charges", "method": {"name": "HSE06 perturbation theory, with the ions held, on the structure from r²SCAN+rVV10", "program": "dft", "known_error": "In our tests of HSE06 on 19 crystals without moments, the electronic permittivity was typically 2% from the measured one, and at worst 35% too low."}, "notes": ["The indices and the reflectance, at normal incidence, hold well below the gap and above the vibrations, and the polarisability is by Clausius and Mossotti's relation. A single permittivity is a mean over directions, and the single index and the reflectance follow from the mean electronic permittivity. The principal indices are listed lowest first, and the birefringence is their spread.", "Tensors have x along a and y in the plane of a and b, and a Born tensor is that of the atom at its site's listed position, with a row for each direction of the field. An element's sites are numbered in the structure's order.", "The structure's stability wasn't tested in HSE06.", "The values leave out spin–orbit coupling.", "The remaining notes are on the crystal's structure and ground state.", "The gap of a halide in r²SCAN+rVV10 is typically 25 to 35% too narrow, by our tests.", "With spin–orbit coupling a gap in r²SCAN+rVV10 is usually too narrow, so it needn't be nearer the real one than the gap without."], "caution": "Some of these results are doubtful; see the notes after them.", "structure": {"cell": {"a": 10.542, "c": 8.645}, "sites": [["Cs", "2a", 0, 0, 0], ["Cs", "4j", 0.4062, 0.2314, 0], ["La", "2c", 0, 0.5, 0], ["I", "4j", 0.2891, 0.5748, 0], ["I", "8k", 0.0675, 0.2965, 0.2557]], "relaxed_in": "r²SCAN+rVV10", "starting_structure": "a calculated one from the Materials Project"}, "values": {"electronic_permittivity": 3.34, "refractive_index": 1.83, "principal_refractive_indices": [1.82, 1.831, 1.831], "birefringence": 0.012, "reflectance_below_the_gap": 0.086, "electronic_polarisability_Å3_per_formula_unit": 50.2, "electronic_permittivity_tensor": [[3.35, 0, 0], [0, 3.35, 0], [0, 0, 3.31]], "born_charges_e": [{"site": "Cs1", "mean": 1.39, "tensor": [[1.46, -0.11, 0], [0.05, 1.47, 0], [0, 0, 1.24]]}, {"site": "Cs2", "mean": 1.33, "tensor": [[1.4, -0.08, 0], [-0.09, 1.28, 0], [0, 0, 1.32]]}, {"site": "La", "mean": 3.64, "tensor": [[3.69, -0.06, 0], [-0.12, 3.62, 0], [0, 0, 3.62]]}, {"site": "I1", "mean": -1.28, "tensor": [[-2.02, -0.31, 0], [-0.38, -0.96, 0], [0, 0, -0.86]]}, {"site": "I2", "mean": -1.28, "tensor": [[-0.85, 0.13, -0.05], [0.14, -1.56, 0.48], [-0.05, 0.54, -1.44]]}]}, "ground_state": {"method": "r²SCAN+rVV10", "program": "dft", "energy_above_hull_meV_per_atom": 0, "magnetic_order": "none"}, "notes_on_the_results": {"notes": ["Those differ slightly, which adds to the error of any difference between the runs, and can by itself fail a check.", "The field's k-mesh was a little too coarse. So HSE06's response is corrected by two thirds of the change that r²SCAN shows from that mesh to a converged one, since HSE06's electronic permittivity changed by about that share in our tests. Uncorrected, the mean electronic permittivity is 3.30.", "The remaining notes are on the crystal's structure and ground state.", "The ground state's band edges weren't searched for again with spin–orbit coupling, so its gap with that may be too wide."]}, "run_times": {"this_property": ["HSE06 single point (20 atoms, 4 k-points): 17 s on 16 vCPUs (AMD EPYC).", "HSE06 DFPT permittivity and Born charges with their ground state (20 atoms, 4 k-points): 21 min on 32 vCPUs (AMD EPYC).", "r²SCAN DFPT permittivity and Born charges with their ground state (20 atoms, 4 k-points): 99 s on 16 vCPUs (AMD EPYC).", "r²SCAN DFPT permittivity and Born charges with their ground state (20 atoms, 3×3×3 k-mesh, further k-points of its own for the field's response): 52 s on 16 vCPUs (AMD EPYC).", "Together these used 12 vCPU-hours."]}}